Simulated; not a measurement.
{"formula": "YAuZnIn", "space_group": "F-43m", "property": "orbital make-up of the electronic states", "method": {"name": "r²SCAN, with Löwdin's projections of the states", "program": "our DFT code", "known_error": "In our tests on 61 crystals, our DFT code and VASP agreed within 0.05 eV on a centre and 1 point on a share nine times in ten, but another choice of orbitals often changes a share by 10 to 60% of itself, and typically moves a centre by 0.1 eV, or by 0.3 for an early metal's d and 0.7 for a metal's p."}, "notes": ["Our DFT code projects the states on free atoms' orbitals, made orthogonal by Löwdin's method, and our own script averages over energy, so counts and shares are approximate.", "A shell's centre is the mean energy of the middle 80% of its filled states, over all its element's atoms, and its marks are the means around their 10% and 90% points. Its count includes its share of the bonds, so a formally empty shell has one too.", "In our tests against measurement (in arXiv:1505.05245 and arXiv:2007.11150), r²SCAN put the d states of Zn and Cd 1.6 to 3.2 eV too high.", "Energies are from the Fermi level, and states are counted down to −12 eV, or −17 for Y 4d, Zn 3d, In 5s and In 5p. A shell may have gaps between its marks, so its centre is a mean and needn't be a level. Weight in a distant band can pull a mark far out, and the centre too.", "Densities of states are of both spins, and are converged to about 5%, except beside narrow peaks and in dips. Those at the Fermi level are averaged over about 0.1 eV, so beside a steep edge they take in its tail.", "The rest of the states lies in shells that aren't named, such as most elements' outer s, or in no orbital, as between the atoms. Most metals' empty p shells aren't projected on, so their neighbours' counts and shares take in part of that weight.", "The d shell of Y is wide enough to take in part of the neighbours' states, so its weight in the filled states and at the Fermi level can be too high.", "These states are calculated without spin–orbit coupling, which would split Au 5d and In 5p."], "values": {"filled_shells": {"Y 4d": {"electrons_per_atom": 2.5, "centre_eV": -2.98, "lower_mark_eV": -6.7, "upper_mark_eV": -0.7}, "Au 5d": {"electrons_per_atom": 9.6, "centre_eV": -5.32, "lower_mark_eV": -6.0, "upper_mark_eV": -4.2}, "Zn 3d": {"electrons_per_atom": 10.0, "centre_eV": -7.95, "lower_mark_eV": -8.1, "upper_mark_eV": -7.8}, "In 5s": {"electrons_per_atom": 1.3, "centre_eV": -6.45, "lower_mark_eV": -8.7, "upper_mark_eV": -2.4}, "In 5p": {"electrons_per_atom": 2.8, "centre_eV": -3.31, "lower_mark_eV": -6.7, "upper_mark_eV": -0.9}}, "states_at_the_fermi_level_per_eV_per_atom": 0.27, "mean_states_per_eV_per_atom_in_ranges_from_the_fermi_level": {"−1.5 to 0 eV": 0.33, "−0.3 to 0 eV": 0.24, "0 to 0.3 eV": 0.4, "0 to 1.5 eV": 0.37}, "shares_at_the_fermi_level_percent": {"Y 4d": 35, "In 5p": 22, "In 5s": 6, "Au 5d": 5, "the rest": 31}, "states_at_the_fermi_level_per_eV_per_atom_of_its_element": {"Y 4d": 0.39, "Au 5d": 0.051, "Zn 3d": 0.005, "In 5s": 0.07, "In 5p": 0.25}}, "structure": {"cell": {"a": 6.882}, "sites": [["Y", "4a", 0, 0, 0], ["Au", "4c", 0.25, 0.25, 0.25], ["Zn", "4d", 0.75, 0.75, 0.75], ["In", "4b", 0.5, 0.5, 0.5]], "relaxed_in": "r²SCAN", "starting_structure": "a calculated one from the Alexandria database"}, "ground_state": {"method": "r²SCAN", "program": "our DFT code", "energy_above_hull_meV_per_atom": 95, "magnetic_order": "none"}, "notes_on_the_results": {"notes": ["Within 1.5 eV of the Fermi level the density of states, per eV and atom and averaged over about 0.1 eV, is highest (0.58) at +1.15 eV. Within 1.5 eV of the Fermi level it is lowest (0.056) at +0.70 eV."]}, "run_times": {"this_property": ["Our DFT code, r²SCAN single point with density of states (4 atoms, 9×9×9 k-mesh, 17×17×17 k-mesh for the density of states): 20 s on 4 vCPUs (AMD EPYC)."]}}